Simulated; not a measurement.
{"case": "F as an interstitial at the interface of TiSi(010) on Si(110)", "method": "The results below are calculated by density functional theory, and not measured. Each follows the name of its functional. The learned potential PET-MAD relaxed 340 starting structures. From its lowest, the roomiest holes and displacements of the best, r²SCAN in our DFT code (PAW, 500 eV, Gaussian smearing of 0.1 eV) relaxed 35 to 0.02 eV/Å on a shifted 3×3 k-mesh, and gave the listed sites' values on 6×5. The slab has a dipole correction. Its two ends are held, at the distance that PET-MAD's relaxation or else the clean cell gave, unless r²SCAN's stress across it was over 0.3 GPa and so reset that. HSE06, also in our DFT code, ran on the whole cell at r²SCAN's structures. Its value is its difference from r²SCAN on 4×3, added to r²SCAN's. Taking that on 3×3 instead moves the energies and shifts that are given by up to 0.02 eV. For 4 of HSE06's sites our DFT code warned that a state with a gap or unpaired electrons might lie lower, which wasn't pursued. Band edges are the bulk crystal's in the same functional, placed in the cell by the potential at its atoms. For the lower density, only each region's lowest site, and any undistorted rival of a distorted one, were relaxed again by r²SCAN in a wider cell, with spin where they had it and values on 3×3. The meshes leave a change of under about 0.03 eV between the densities unresolved. A site has spin only where a moment is given. Nothing has spin–orbit coupling.", "check_against_measurements": "This method failed its check against measurements: r²SCAN missed 14 segregation and partition energies at silicides and germanides by 0.46 eV (root mean square), against 0.28 eV for guessing zero, though nearly all of those rest on one study each and about half weren't at equilibrium. Its shifts at the lowest site missed 22 measured changes in the effective barrier, mostly at unknown densities of dopant, by 0.26 eV, against 0.29 eV for guessing no change, and had the right sign for only 11 of the 15 that were 0.1 eV or more. No measurement tested the segregation energy from the semiconductor's interior, which site is lowest, the barriers themselves, or any value in HSE06 or at the lower density.", "numerical_checks": "In 24 cases at contacts, r²SCAN single points in VASP came within 0.08 eV of our DFT code's for one segregation energy each and any shift, and a finer k-mesh moved those by up to 0.04 eV. A longer search found no lower site for that energy but for a form of Se in Si that only a dense sheet can take. A slab thinner by a fifth moved four dopants' energies at one contact by up to 0.07 eV from the semiconductor's interior and 0.13 eV from the metal's.", "limits": "This is one ordered interface at 0 K, with one dopant atom in each cell. It has no steps, dislocations, vacancies, clusters or second phases, which can dominate a real sample, and nothing tests whether so much of the dopant would dissolve.", "interface": "Calculated figures here are r²SCAN's, unless another method is named. TiSi (FeB type, space group Pnma, with a = 6.51, b = 3.63 and c = 4.99 Å before straining) is laid with its (010) face on Si(110), and its [1 0 −1] direction along the semiconductor's [0 0 1]. The semiconductor has r²SCAN's own lattice, and the contact is strained to fit it, by −0.2% along that direction and −2.8% across it, with a shear strain of 3.8%. That leaves it under a mean compression of 5.2 GPa, which a relaxed film lacks. That stress raises a dopant's energy inside the contact by about 0.16 eV for each 5 Å³ that it adds, and does the opposite for one that shrinks the crystal. This orientation was picked because it fits a small cell, and needn't be the one in which a real film grows. The Si ends in a plane of 6 Si. The next plane has 2 Si, and the one over it 4 Ti and 4 Si. At the interface, 2 Si lie off the contact's own sites, and are counted with it. The bonds from the semiconductor to the contact, up to 1.2 times the sum of the covalent radii, are 7 Si–Ti of 2.59 to 3.10 Å and 6 Si–Si of 2.33 to 2.62 Å. The slab has 29 Å of the semiconductor under 16 Å of the contact. The contact's far face is held on the strained crystal's sites, and is bare. The clean slab is calculated without spin, though r²SCAN would give that face moments of up to 0.3 μB an atom. Hydrogen closes every bond of the semiconductor's far face. The learned potential PET-MAD searched over where each crystal ends and how the two lie, with single atoms of Ti and Si added or removed, and r²SCAN relaxed 10 of its lowest structures. The lowest of those was taken. Short anneals with that potential then found no lower arrangement of the same atoms. The search may have missed a lower structure, and kept only abrupt ones, so any mixing or further reaction of the two crystals is left out. The structure wasn't compared with a measured one.", "definitions": "The segregation energy is that of the cell with F on the lowest site found at the interface, less that with it on the lowest found in one side's interior, both as an interstitial. It is negative where the dopant prefers the interface, which reaches from about 3.6 Å under the boundary to 4.4 Å over it. The boundary is the height at which Si, below, meets TiSi. The energies in sites count from that lowest site at the interface. Every cell is neutral and has one dopant, so in an interior too the dopants form a sheet. Its carriers can pass to the other side, 1 to 2 nm away, so that reference isn't a bulk crystal's at a set Fermi level. The shift is the doped cell's barrier for electrons less the clean cell's, from the electrostatic potential at the deep atoms of each side, so that it includes any band bending in the first 1 to 2 nm. The barrier for holes changes by as much the other way. A barrier lies between the Fermi level and a band edge of bulk Si, and is negative where the Fermi level is in that band. F was also tried in place of Si or Ti, with DFT only where the potential put that near the lowest. Sites that replace different atoms are compared at the chemical potentials that the crystals Si and TiSi set.", "warnings": ["Some of these results are doubtful; see the notes after them."], "dopant_density_in_1e14_per_cm2": 1.59, "segregation_energy_eV": {"from the interior of Si": {"r2SCAN": -1.76, "HSE06": -1.79}, "from the interior of TiSi": {"r2SCAN": -2.92, "HSE06": -3.19}}, "electron_barrier_shift_eV": {"r2SCAN": 0.07, "HSE06": 0.1}, "lowest_site_at_the_interface": {"relaxed_in": "r2SCAN", "place": "the interface", "sort": "as an interstitial", "height_over_the_boundary_A": -0.2, "neighbours": "1 Si at 1.82 Å and 1 Ti at 2.06 Å"}, "partition_energy_eV": {"inside TiSi less inside Si": {"r2SCAN": 1.16, "HSE06": 1.4}}, "barriers_eV": {"r2SCAN": {"clean": {"for electrons": 0.29, "for holes": 0.49}, "doped": {"for electrons": 0.36, "for holes": 0.42}}, "HSE06": {"clean": {"for electrons": 0.42, "for holes": 0.73}, "doped": {"for electrons": 0.52, "for holes": 0.63}}}, "at_a_lower_density_in_r2SCAN": {"dopant_density_in_1e14_per_cm2": 0.8, "segregation_energy_eV": {"from the interior of Si": -1.85, "from the interior of TiSi": -2.95}, "electron_barrier_shift_eV": 0.05, "neighbours_at_the_interface": "1 Si at 1.84 Å and 1 Ti at 2.05 Å"}, "over_all_sorts_of_site_in_r2SCAN": {"lowest_sort": {"at the interface": "in place of Si", "inside Si": "as an interstitial", "inside TiSi": "in place of Si"}, "segregation_energy_eV": {"from the interior of Si": -1.83, "from the interior of TiSi": -2.13}, "electron_barrier_shift_eV": -0.07}, "sites": [{"relaxed_in": "r2SCAN", "place": "the interior of Si", "sort": "as an interstitial", "height_over_the_boundary_A": -15.1, "neighbours": "2 Si at 1.77 Å", "counts_as_the_interface": false, "energy_eV": {"r2SCAN": 1.76, "HSE06": 1.79}, "raises_the_upper_ends_levels_against_the_lowers_by_eV": {"r2SCAN": 0.34}}, {"relaxed_in": "r2SCAN", "place": "the first atomic layer of Si", "sort": "in place of Si", "height_over_the_boundary_A": -1.4, "neighbours": "1 Si at 1.63 Å", "replaces_atom": 85, "moved_off_that_site_A": 0.9, "largest_move_of_another_atom_A": 0.9, "counts_as_the_interface": true, "energy_eV": {"r2SCAN": -0.07, "HSE06": -0.08}, "electron_barrier_shift_eV": {"r2SCAN": -0.07, "HSE06": -0.08}}, {"relaxed_in": "r2SCAN", "place": "the interface", "sort": "as an interstitial", "height_over_the_boundary_A": -0.3, "neighbours": "1 Si at 1.71 Å and 1 Ti at 2.14 Å", "counts_as_the_interface": true, "energy_eV": {"r2SCAN": 0.23}, "electron_barrier_shift_eV": {"r2SCAN": -0.11}}, {"relaxed_in": "r2SCAN", "place": "the interface", "sort": "as an interstitial", "height_over_the_boundary_A": -0.2, "neighbours": "1 Si at 1.70 Å and 1 Ti at 2.09 Å", "largest_move_of_another_atom_A": 0.7, "counts_as_the_interface": true, "energy_eV": {"r2SCAN": 0.24}, "electron_barrier_shift_eV": {"r2SCAN": -0.06}}, {"relaxed_in": "r2SCAN", "place": "the interface", "sort": "as an interstitial", "height_over_the_boundary_A": -0.2, "neighbours": "1 Si at 1.82 Å and 1 Ti at 2.06 Å", "counts_as_the_interface": true, "energy_eV": {"r2SCAN": 0.0, "HSE06": 0.0}, "electron_barrier_shift_eV": {"r2SCAN": 0.07, "HSE06": 0.1}}, {"relaxed_in": "r2SCAN", "place": "the interface", "sort": "in place of Si", "height_over_the_boundary_A": -0.1, "neighbours": "1 Si at 1.72 Å and 1 Ti at 2.05 Å", "replaces_atom": 136, "moved_off_that_site_A": 2.0, "counts_as_the_interface": true, "energy_eV": {"r2SCAN": -0.01}, "electron_barrier_shift_eV": {"r2SCAN": -0.05}}, {"relaxed_in": "r2SCAN", "place": "the interface", "sort": "as an interstitial", "height_over_the_boundary_A": 0.2, "neighbours": "1 Si at 1.71 Å and 2 Ti at 2.31 to 2.42 Å", "largest_move_of_another_atom_A": 0.8, "counts_as_the_interface": true, "energy_eV": {"r2SCAN": 0.29}, "electron_barrier_shift_eV": {"r2SCAN": 0.02}}, {"relaxed_in": "r2SCAN", "place": "the interior of TiSi", "sort": "as an interstitial", "height_over_the_boundary_A": 5.4, "neighbours": "4 Ti at 2.04 to 2.14 Å", "counts_as_the_interface": false, "energy_eV": {"r2SCAN": 2.92, "HSE06": 3.19}}, {"relaxed_in": "r2SCAN", "place": "the interior of TiSi", "sort": "as an interstitial", "height_over_the_boundary_A": 5.4, "neighbours": "4 Ti at 2.04 to 2.16 Å", "counts_as_the_interface": false, "energy_eV": {"r2SCAN": 2.95}}, {"relaxed_in": "r2SCAN", "place": "the interior of TiSi", "sort": "in place of Si", "height_over_the_boundary_A": 6.8, "neighbours": "3 Ti at 1.93 to 2.29 Å", "replaces_atom": 117, "moved_off_that_site_A": 0.7, "counts_as_the_interface": false, "energy_eV": {"r2SCAN": 2.11}}, {"relaxed_in": "r2SCAN", "place": "the interior of TiSi", "sort": "in place of Si", "height_over_the_boundary_A": 7.1, "neighbours": "3 Ti at 1.98 to 2.20 Å", "replaces_atom": 117, "moved_off_that_site_A": 0.7, "counts_as_the_interface": false, "energy_eV": {"r2SCAN": 2.06}}], "change_in_an_electrons_potential_energy": {"about": "In r²SCAN, with the dopant on that lowest site: the median over the other atoms in slices of 4 Å, against the deep atoms of Si.", "height_over_the_boundary_A": [-30, -27, -23, -18, -13, -9, -6, -2, 2, 6, 10, 14, 16], "eV": [0.0, 0.0, 0.0, 0.0, 0.0, 0.0, 0.0, -0.01, -0.07, -0.07, -0.07, -0.07, -0.07]}, "structures": {"about": "Cartesian positions in Å, both relaxed in r²SCAN. The doped one has the lowest site at the interface, and began from PET-MAD's relaxed structure. Atoms count from 1.", "cell": [[3.8496, 5.4442, 0.0], [-7.6993, 5.4442, 0.0], [0.0, 0.0, 60.0668]], "boundary_z": 37.27, "held_atoms": [1, 2, 3, 4, 13, 14, 15, 16, 25, 26, 27, 28, 37, 38, 39, 40, 41, 42, 149, 150, 151, 152, 153, 154, 155, 156, 169, 170, 171, 172, 173, 174, 175, 176], "clean": ["Si -3.870 5.435 7.718", "Si -1.946 6.774 7.718", "Si -1.946 8.147 9.627", "Si -3.870 4.062 9.627", "Si -3.870 5.424 11.549", "Si -1.945 6.785 11.549", "Si -1.944 8.146 13.472", "Si -3.869 4.063 13.472", "Si -3.868 5.424 15.397", "Si -1.943 6.785 15.397", "Si -1.943 8.146 17.322", "Si -3.867 4.063 17.322", "Si 3.829 5.435 7.717", "Si -5.795 6.774 7.717", "Si 1.904 2.703 9.626", "Si -3.870 9.506 9.626", "Si 3.830 5.424 11.548", "Si -5.794 6.785 11.548", "Si 1.905 2.702 13.471", "Si -3.869 9.507 13.471", "Si 3.831 5.424 15.395", "Si -5.793 6.785 15.395", "Si 1.907 2.702 17.319", "Si -3.867 9.507 17.320", "Si -0.021 5.435 7.717", "Si 1.904 6.774 7.717", "Si -1.946 2.703 9.626", "Si -0.021 4.062 9.626", "Si -0.020 5.424 11.549", "Si 1.905 6.785 11.548", "Si -1.944 2.702 13.472", "Si -0.019 4.063 13.472", "Si -0.019 5.424 15.397", "Si 1.906 6.785 15.396", "Si -1.943 2.702 17.321", "Si -0.018 4.063 17.322", "H -3.870 4.567 6.501", "H -1.946 7.642 6.501", "H -3.870 10.011 6.500", "H -5.794 7.641 6.500", "H -0.020 4.567 6.501", "H -1.945 2.198 6.501", "Si -3.867 5.424 19.248", "Si -1.942 6.785 19.248", "Si -1.942 8.145 21.174", "Si -3.866 4.063 21.173", "Si -3.866 5.423 23.099", "Si -1.941 6.785 23.100", "Si -1.941 8.144 25.027", "Si -3.866 4.062 25.026", "Si -3.866 5.420 26.955", "Si -1.942 6.783 26.956", "Si -1.943 8.137 28.888", "Si -3.867 4.055 28.883", "Si 3.833 5.424 19.244", "Si -5.791 6.786 19.243", "Si 1.909 2.703 21.166", "Si -3.866 9.508 21.168", "Si 3.835 5.425 23.091", "Si -5.789 6.786 23.088", "Si 1.911 2.705 25.009", "Si -3.863 9.509 25.014", "Si 3.839 5.428 26.936", "Si -5.786 6.789 26.928", "Si 1.916 2.714 28.841", "Si -3.856 9.514 28.859", "Si -0.017 5.424 19.247", "Si 1.908 6.785 19.245", "Si -1.942 2.702 21.169", "Si -0.017 4.063 21.172", "Si -0.016 5.424 23.098", "Si 1.909 6.785 23.093", "Si -1.941 2.702 25.017", "Si -0.016 4.064 25.024", "Si -0.016 5.424 26.952", "Si 1.911 6.784 26.940", "Si -1.939 2.699 28.863", "Si -0.016 4.065 28.880", "Si -3.873 5.412 30.814", "Si -1.949 6.777 30.822", "Si -1.957 8.107 32.773", "Si -3.889 4.034 32.742", "Si -3.887 5.393 34.677", "Si -1.949 6.738 34.726", "Si -2.080 7.944 36.746", "Si -4.039 3.983 36.582", "Si -3.848 10.880 30.779", "Si -5.777 6.797 30.752", "Si 1.938 2.745 32.643", "Si -3.837 9.536 32.710", "Si 0.026 0.054 34.607", "Si -5.761 6.829 34.536", "Si 2.049 2.935 36.284", "Si -3.714 9.740 36.615", "Si -0.017 5.426 30.813", "Si 1.913 6.780 30.781", "Si -1.945 2.708 32.690", "Si -0.016 4.061 32.741", "Si -0.009 5.392 34.701", "Si 1.890 6.778 34.590", "Si -2.051 2.660 36.531", "Si -0.061 4.017 36.655", "Ti 1.283 3.524 38.951", "Ti -7.450 5.613 38.976", "Si -0.340 5.495 38.693", "Si -1.035 2.499 38.875", "Ti -1.170 4.171 40.784", "Ti 1.240 3.502 42.593", "Ti -7.474 5.580 42.590", "Ti 1.639 6.272 40.656", "Si 0.246 1.966 40.794", "Si -0.033 5.640 42.552", "Si -1.223 2.342 42.585", "Si -4.755 9.577 40.792", "Ti -1.151 4.175 44.399", "Ti 1.645 6.260 44.406", "Si 0.252 1.948 44.417", "Si -4.762 9.583 44.425", "Ti -2.688 6.306 38.860", "Ti -3.601 2.720 38.799", "Si -3.770 8.521 38.936", "Si -5.036 4.799 38.818", "Ti -5.006 6.885 40.763", "Ti -2.602 6.204 42.540", "Ti -3.651 2.860 42.541", "Ti -2.185 8.980 40.799", "Si -3.597 4.656 40.682", "Si -3.902 8.329 42.608", "Si -5.032 5.088 42.573", "Si -0.919 6.832 40.683", "Ti -5.015 6.884 44.422", "Ti -2.191 8.996 44.403", "Si -3.590 4.670 44.398", "Si -0.912 6.859 44.396", "Si -5.215 6.891 38.025", "Si 1.828 6.035 37.887", "Ti 1.243 3.489 46.245", "Ti -7.487 5.585 46.249", "Si -0.045 5.621 46.237", "Si -1.210 2.359 46.239", "Ti -1.163 4.175 48.072", "Ti 1.244 3.483 49.911", "Ti -7.496 5.581 49.913", "Ti 1.651 6.263 48.072", "Si 0.250 1.952 48.071", "Si -0.045 5.618 49.897", "Si -1.207 2.355 49.897", "Si -4.760 9.579 48.072", "Ti -1.162 4.168 51.736", "Ti 1.244 3.487 53.567", "Ti -7.494 5.583 53.567", "Ti 1.649 6.264 51.736", "Si 0.251 1.951 51.736", "Si -0.045 5.616 53.567", "Si -1.208 2.355 53.567", "Si -4.762 9.579 51.736", "Ti -2.606 6.205 46.234", "Ti -3.646 2.857 46.238", "Si -3.887 8.338 46.244", "Si -5.050 5.076 46.240", "Ti -5.014 6.892 48.073", "Ti -2.607 6.204 49.912", "Ti -3.648 2.858 49.912", "Ti -2.193 8.986 48.073", "Si -3.598 4.673 48.069", "Si -3.894 8.339 49.897", "Si -5.054 5.077 49.898", "Si -0.912 6.856 48.069", "Ti -5.011 6.890 51.736", "Ti -2.606 6.209 53.567", "Ti -3.645 2.861 53.567", "Ti -2.201 8.986 51.736", "Si -3.599 4.673 51.736", "Si -3.894 8.338 53.567", "Si -5.058 5.077 53.567", "Si -0.912 6.857 51.736"], "doped": ["Si -3.870 5.435 7.660", "Si -1.946 6.774 7.660", "Si -1.946 8.147 9.569", "Si -3.870 4.062 9.569", "Si -3.872 5.425 11.491", "Si -1.947 6.786 11.492", "Si -1.949 8.148 13.415", "Si -3.873 4.065 13.415", "Si -3.875 5.427 15.339", "Si -1.950 6.788 15.340", "Si -1.952 8.150 17.265", "Si -3.876 4.067 17.264", "Si 3.829 5.435 7.660", "Si -5.795 6.774 7.660", "Si 1.904 2.703 9.568", "Si -3.870 9.506 9.568", "Si 3.827 5.425 11.490", "Si -5.797 6.786 11.490", "Si 1.901 2.704 13.413", "Si -3.873 9.509 13.414", "Si 3.824 5.427 15.338", "Si -5.800 6.788 15.338", "Si 1.898 2.706 17.262", "Si -3.876 9.511 17.263", "Si -0.021 5.435 7.660", "Si 1.904 6.774 7.660", "Si -1.946 2.703 9.569", "Si -0.021 4.062 9.569", "Si -0.023 5.425 11.491", "Si 1.902 6.786 11.491", "Si -1.949 2.703 13.414", "Si -0.024 4.065 13.415", "Si -0.026 5.427 15.339", "Si 1.899 6.788 15.339", "Si -1.952 2.705 17.263", "Si -0.027 4.067 17.265", "H -3.870 4.567 6.444", "H -1.946 7.642 6.444", "H -3.870 10.011 6.443", "H -5.794 7.641 6.443", "H -0.020 4.567 6.444", "H -1.945 2.198 6.443", "Si -3.878 5.428 19.189", "Si -1.953 6.790 19.190", "Si -1.955 8.151 21.116", "Si -3.879 4.069 21.114", "Si -3.881 5.430 23.039", "Si -1.956 6.791 23.043", "Si -1.958 8.151 24.970", "Si -3.883 4.069 24.965", "Si -3.885 5.430 26.891", "Si -1.961 6.792 26.898", "Si -1.963 8.148 28.830", "Si -3.888 4.066 28.816", "Si 3.822 5.429 19.187", "Si -5.803 6.790 19.186", "Si 1.895 2.708 21.109", "Si -3.879 9.513 21.111", "Si 3.819 5.431 23.035", "Si -5.805 6.793 23.032", "Si 1.894 2.712 24.953", "Si -3.880 9.516 24.959", "Si 3.820 5.436 26.881", "Si -5.806 6.798 26.873", "Si 1.895 2.725 28.787", "Si -3.876 9.524 28.806", "Si -0.029 5.428 19.190", "Si 1.897 6.790 19.188", "Si -1.955 2.707 21.112", "Si -0.030 4.069 21.116", "Si -0.032 5.430 23.042", "Si 1.894 6.791 23.036", "Si -1.958 2.708 24.959", "Si -0.034 4.070 24.969", "Si -0.037 5.431 26.898", "Si 1.890 6.791 26.882", "Si -1.962 2.705 28.804", "Si -0.040 4.072 28.827", "Si -3.895 5.428 30.740", "Si -1.970 6.789 30.765", "Si -1.972 8.118 32.717", "Si -3.911 4.045 32.654", "Si -3.922 5.409 34.566", "Si -1.981 6.782 34.687", "Si -2.006 8.075 36.695", "Si -3.872 4.140 36.600", "Si -3.869 10.891 30.727", "Si -5.801 6.813 30.701", "Si 1.910 2.769 32.590", "Si -3.853 9.546 32.660", "Si 0.004 0.068 34.557", "Si -5.783 6.847 34.475", "Si 2.095 2.922 36.256", "Si -3.696 9.786 36.588", "Si -0.046 5.430 30.764", "Si 1.886 6.782 30.720", "Si -1.975 2.707 32.627", "Si -0.053 4.069 32.699", "Si -0.064 5.379 34.678", "Si 1.845 6.751 34.510", "Si -2.034 2.574 36.479", "Si -0.026 3.947 36.620", "Ti 1.279 3.514 38.927", "Ti -7.456 5.610 38.986", "Si -0.268 5.518 38.788", "Si -1.063 2.500 38.877", "Ti -1.158 4.178 40.801", "Ti 1.241 3.497 42.584", "Ti -7.476 5.573 42.580", "Ti 1.646 6.261 40.664", "Si 0.241 1.966 40.786", "Si -0.023 5.641 42.572", "Si -1.220 2.339 42.589", "Si -4.755 9.564 40.770", "Ti -1.150 4.171 44.405", "Ti 1.652 6.259 44.416", "Si 0.256 1.944 44.414", "Si -4.760 9.579 44.418", "Ti -2.632 6.319 38.867", "Ti -3.676 2.660 38.709", "Si -3.753 8.514 38.882", "Si -5.034 4.783 38.800", "Ti -5.002 6.879 40.740", "Ti -2.598 6.201 42.552", "Ti -3.643 2.867 42.556", "Ti -2.188 8.981 40.785", "Si -3.587 4.646 40.665", "Si -3.899 8.327 42.595", "Si -5.026 5.086 42.562", "Si -0.901 6.847 40.715", "Ti -5.012 6.883 44.411", "Ti -2.190 8.995 44.397", "Si -3.589 4.671 44.398", "Si -0.910 6.858 44.402", "Si -5.251 6.876 38.018", "Si 1.851 6.017 37.872", "Ti 1.245 3.488 46.244", "Ti -7.486 5.581 46.247", "Si -0.043 5.619 46.240", "Si -1.206 2.358 46.241", "Ti -1.163 4.174 48.073", "Ti 1.245 3.483 49.911", "Ti -7.495 5.581 49.912", "Ti 1.653 6.262 48.073", "Si 0.252 1.951 48.071", "Si -0.045 5.618 49.897", "Si -1.206 2.355 49.897", "Si -4.759 9.577 48.070", "Ti -1.162 4.168 51.736", "Ti 1.244 3.487 53.567", "Ti -7.494 5.583 53.567", "Ti 1.649 6.264 51.736", "Si 0.251 1.951 51.736", "Si -0.045 5.616 53.567", "Si -1.208 2.355 53.567", "Si -4.762 9.579 51.736", "Ti -2.604 6.202 46.235", "Ti -3.642 2.859 46.237", "Si -3.886 8.336 46.240", "Si -5.050 5.076 46.237", "Ti -5.013 6.891 48.072", "Ti -2.606 6.203 49.910", "Ti -3.646 2.858 49.911", "Ti -2.192 8.986 48.072", "Si -3.598 4.672 48.069", "Si -3.893 8.338 49.897", "Si -5.054 5.077 49.897", "Si -0.911 6.856 48.069", "Ti -5.011 6.890 51.736", "Ti -2.606 6.209 53.567", "Ti -3.645 2.861 53.567", "Ti -2.201 8.986 51.736", "Si -3.598 4.673 51.736", "Si -3.894 8.338 53.567", "Si -5.058 5.077 53.567", "Si -0.912 6.857 51.736", "F -2.568 5.313 37.072"]}, "notes_on_the_results": {"warnings": ["In r²SCAN the fit leaves TiSi under a mean pressure of 5.2 GPa, which can move a misfitting dopant's energy there by tenths of an eV from a relaxed film's.", "Inside TiSi, r²SCAN puts F 0.86 eV lower in place of Si, so the main value from there isn't counted from its lowest site."]}, "run_times": ["r²SCAN relaxation in our DFT code, 44 runs (176 to 177 atoms): 241 to 601 s each on 16 vCPUs (AMD EPYC).", "search of the dopant's sites with the learned potential PET-MAD (176 atoms): 963 s on 16 vCPUs (AMD EPYC).", "r²SCAN single point in our DFT code, 25 runs (2 to 177 atoms): 3 to 930 s each on 16 vCPUs (AMD EPYC).", "run in our DFT code that needed a larger machine, 5 runs (177 atoms): 1,148 to 1,808 s each on 16 vCPUs (AMD EPYC).", "r²SCAN relaxation in our DFT code, 9 runs (177 to 353 atoms): 322 to 1,051 s each on 32 vCPUs (AMD EPYC).", "HSE06 single point in our DFT code, 10 runs (176 to 177 atoms): 324 to 501 s each on 32 vCPUs (AMD EPYC).", "HSE06 single point in our DFT code (2 atoms): 7 s on 16 vCPUs (AMD EPYC).", "r²SCAN single point in our DFT code, 4 runs (352 to 353 atoms): 238 to 609 s each on 32 vCPUs (AMD EPYC).", "r²SCAN band edges of a bulk crystal in our DFT code, 2 runs (2 atoms): 5 s each on 16 vCPUs (AMD EPYC).", "HSE06 band edges of a bulk crystal in our DFT code (2 atoms): 7 s on 16 vCPUs (AMD EPYC)."]}